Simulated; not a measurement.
{"formula": "Li6FeN4", "space_group": "P4_2/nmc", "property": "refractive index and optical absorption", "method": {"name": "r²SCAN by independent particles, moved to HSE06's gap, without excitons, local fields, phonons or spin–orbit coupling", "program": "dft", "known_error": "We have no test on magnets, and in our tests on 54 other crystals with direct gaps over 1.2 eV, it missed the refractive index measured below the gap by 3% on average."}, "notes": ["HSE06 can open a false gap in a magnetic chalcogenide, pnictide or intermetallic compound of V, Cr, Fe, Co or Ni that is really a metal, or make a real gap far too wide: in one of our tests three times the measured one.", "The onsets share the error of HSE06's gap. In our tests on 44 magnetic insulators of 3d metals, HSE06 missed the measured gap, mostly an edge of absorption, by 0.7 eV on average, and was usually too wide.", "The remaining notes are on the crystal's structure and ground state.", "r²SCAN can choose the wrong magnetic order, or give one to a crystal that really has none."], "caution": "Some of these results are doubtful; see the notes after them.", "values": {"refractive_index_at_long_wavelengths": 2.5, "electronic_permittivity": 6.27, "refractive_index_at_589_nm": 2.84, "refractive_index_at_589_nm_by_polarisation": {"across c": 2.99, "along c": 2.52}, "birefringence_at_long_wavelengths": 0.294, "birefringence_at_589_nm": 0.472, "abbe_number": null, "onset_of_direct_absorption_at_1_per_μm_eV": 2.46, "onset_above_band_gap_eV": 0.74, "onset_of_direct_absorption_at_10_per_μm_eV": 2.6, "direct_absorption_at_589_nm_per_μm": 0, "efficiency_of_an_ideal_solar_cell_0.5_μm_thick_by_direct_absorption_percent": 8.7}, "structure": {"origin_choice": 2, "cell": {"a": 6.4, "c": 4.836}, "sites": [["Li", "4d", 0.25, 0.25, 0.1426], ["Li", "8f", 0.5351, 0.4649, 0.25], ["Fe", "2a", 0.75, 0.25, 0.75], ["N", "8g", 0.25, 0.5155, 0.4353]], "relaxed_in": "r²SCAN", "starting_structure": "a calculated one from the Materials Project"}, "ground_state": {"method": "r²SCAN", "program": "dft", "energy_above_hull_meV_per_atom": 0, "magnetic_order": "antiferromagnetic"}, "notes_on_the_results": {"notes": ["Every transition is moved up by 1.17 eV, which makes the least direct gap 2.26 eV, as in HSE06. The band gap in HSE06 is 1.72 eV, and without phonons nothing is absorbed between the two.", "The transition across r²SCAN's least direct gap, at Z, is forbidden or nearly so: its Kane energy 2|p|²/m is under 0.01 eV. No transition at that point up to 3.0 eV higher has a mean Kane energy of 1 eV.", "Some polarisation reaches 1 per μm at 2.45 eV, and at 2.57 eV all of them do, a spread of 0.12 eV. By axis, it is first reached at 2.45 eV across c and 2.57 eV along c.", "Up to 9 eV, the mean ε₂, smoothed by 0.1 eV, has peaks of 5.8 at 2.9 eV, 8.0 at 3.8 eV, 5.7 at 4.9 eV and 6.2 at 5.9 eV.", "The mean index rises by 0.7047 from 656 to 486 nm, for an Abbe number of 2.6, which doesn't count, since the crystal absorbs at or near those wavelengths.", "Sunlight (AM1.5G) offers 21.8 mA/cm² above the band gap of 1.72 eV, of which a film 500 nm thick on a mirror, with no reflection at its front, absorbs 6.8 by direct transitions. With only the radiative loss of a perfect absorber with that gap, a film's efficiency would be 8.7%. With so indirect a gap a real film also absorbs with a phonon's help, as silicon does, and could be far more efficient. That is as uncertain as the absorption near the edge.", "The shift exceeds the gap that it corrects, so the strength of the absorption near the edge is uncertain. Where that absorption is strong, the index is uncertain too, even at long wavelengths. In a magnet one shift for all transitions is crude, and those within an ion's own shell, which colour many such crystals, are missing.", "The remaining notes are on the crystal's structure and ground state.", "Without a U, the gap in r²SCAN of a compound with moments on an open d shell can be several times too narrow."]}, "run_times": {"this_property": ["HSE06 single point with band energies (22 atoms, 54 k-points, bands at 5 k-points, spin-polarised): 2.2 min on 16 vCPUs (Intel Xeon).", "r²SCAN single point with independent-particle optics (22 atoms, 180 k-points, 45-point k-mesh for the optics, 115 bands, k·p interpolation between the k-points, spin-polarised): 19 s on 16 vCPUs (AMD EPYC).", "r²SCAN single point with independent-particle optics (22 atoms, 180 k-points, 1 k-point for the optics, 37 empty bands, spin-polarised): 35 s on 16 vCPUs (Intel Xeon).", "Together these used 49 vCPU-minutes."]}}